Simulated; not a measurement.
{"series": "recombinative desorption, as the strain changes (reaction: Cl* + H* → HCl(g); crystal: Ge; face: (001)-2×1; cover of the other sites: H; at the two atoms of one dimer (Ge–Cl and Ge–H))", "what_changes": "the strain", "about": "These values are gathered from the members' own records, and the series may have further members that aren't given here. A pair of members is compared in the methods that have both. The methods disagree on it if two put it in opposite orders, each by more than any stated margin, and it's otherwise too close to tell if one is within that margin. Signs are counted likewise. A percentage is null where the mean size is within the margin. Agreement between methods doesn't show that they're right.", "quantities": [{"quantity": "the barrier from the lowest earlier minimum on the surface to the saddle, in eV", "methods_and_checks": ["Plane-wave PAW DFT on slabs in the DFT code, with no zero-point terms. A learned potential proposed the structures, r²SCAN+rVV10 converged them, and any other method is a single point on those. This sort of step missed our check against measurements. Against 6 measured barriers to the desorption of H₂ from Si, Ge and diamond, and of HCl and HBr from Ge, with zero-point terms added and the lowest of our mechanisms for each, r²SCAN+rVV10 was off by 0.33 eV on average (15% of their mean size), and too high in 4. On the same structures the error was 0.34 eV (15%) in HSE06-D3(BJ), 0.43 eV (19%) in rev-vdW-DF2, 0.49 eV (21%) in RPBE. Of 8 differences over 0.3 eV between those cases, r²SCAN+rVV10 had the right sign in 8, and was off by 0.63 eV (39%) on average. Most of the references rest on desorption peaks with an assumed prefactor, and are uncertain by about 15%. The largest misses, on diamond, are each for one mechanism. RPBE has no dispersion term, so can put a state that dispersion binds, as it does a large adsorbed molecule, far too high. The methods' agreement is therefore also counted without it. A value “on a cluster” is a hybrid's on the slab, corrected to the named method on a cluster that is cut from it, and so isn't independent of that hybrid's."], "members": [{"member": "strained by −3.0% in its plane", "r²SCAN+rVV10": 1.79, "HSE06-D3(BJ)": 1.79, "rev-vdW-DF2": 1.48, "RPBE": 1.5, "ωB97M-V on a cluster": 1.98}, {"member": "strained by −1.5% in its plane", "r²SCAN+rVV10": 1.79, "HSE06-D3(BJ)": 1.77, "rev-vdW-DF2": 1.48, "RPBE": 1.5, "ωB97M-V on a cluster": 1.93}, {"member": "none", "note": "The path rises with no saddle."}, {"member": "strained by +1.5% in its plane", "note": "The path rises with no saddle."}], "agreement": {"margin": 0.03, "all methods but RPBE and ωB97M-V on a cluster": {"on_each_member's_sign": {"agree": 2, "disagree": 0}, "on_each_pair's_order": {"agree": 0, "disagree": 0, "too_close_to_tell": 1}}, "all methods": {"on_each_member's_sign": {"agree": 2, "disagree": 0}, "on_each_pair's_order": {"agree": 0, "disagree": 0, "too_close_to_tell": 1}}, "HSE06-D3(BJ) against r²SCAN+rVV10": {"on_each_member's_sign": {"agree": 2, "disagree": 0}, "on_each_pair's_order": {"agree": 0, "disagree": 0, "too_close_to_tell": 1}, "mean_difference": -0.01, "mean_absolute_difference_as_percent_of_the_mean_size": 0.6, "mean_absolute_difference_in_changes_between_members_as_percent_of_their_mean_size": null}, "rev-vdW-DF2 against r²SCAN+rVV10": {"on_each_member's_sign": {"agree": 2, "disagree": 0}, "on_each_pair's_order": {"agree": 0, "disagree": 0, "too_close_to_tell": 1}, "mean_difference": -0.31, "mean_absolute_difference_as_percent_of_the_mean_size": 17.3, "mean_absolute_difference_in_changes_between_members_as_percent_of_their_mean_size": null}, "RPBE against r²SCAN+rVV10": {"on_each_member's_sign": {"agree": 2, "disagree": 0}, "on_each_pair's_order": {"agree": 0, "disagree": 0, "too_close_to_tell": 1}, "mean_difference": -0.29, "mean_absolute_difference_as_percent_of_the_mean_size": 16.2, "mean_absolute_difference_in_changes_between_members_as_percent_of_their_mean_size": null}, "ωB97M-V on a cluster against r²SCAN+rVV10": {"on_each_member's_sign": {"agree": 2, "disagree": 0}, "on_each_pair's_order": {"agree": 0, "disagree": 0, "too_close_to_tell": 1}, "mean_difference": 0.165, "mean_absolute_difference_as_percent_of_the_mean_size": 9.2, "mean_absolute_difference_in_changes_between_members_as_percent_of_their_mean_size": null}}}, {"quantity": "the largest rise on the whole way from the reactants to the products, any desorption included, in eV", "methods_and_checks": ["Plane-wave PAW DFT on slabs in the DFT code, with no zero-point terms. A learned potential proposed the structures, r²SCAN+rVV10 converged them, and any other method is a single point on those. This sort of step missed our check against measurements. Against 6 measured barriers to the desorption of H₂ from Si, Ge and diamond, and of HCl and HBr from Ge, with zero-point terms added and the lowest of our mechanisms for each, r²SCAN+rVV10 was off by 0.33 eV on average (15% of their mean size), and too high in 4. On the same structures the error was 0.34 eV (15%) in HSE06-D3(BJ), 0.43 eV (19%) in rev-vdW-DF2, 0.49 eV (21%) in RPBE. Of 8 differences over 0.3 eV between those cases, r²SCAN+rVV10 had the right sign in 8, and was off by 0.63 eV (39%) on average. Most of the references rest on desorption peaks with an assumed prefactor, and are uncertain by about 15%. The largest misses, on diamond, are each for one mechanism. RPBE has no dispersion term, so can put a state that dispersion binds, as it does a large adsorbed molecule, far too high. The methods' agreement is therefore also counted without it. A value “on a cluster” is a hybrid's on the slab, corrected to the named method on a cluster that is cut from it, and so isn't independent of that hybrid's."], "members": [{"member": "strained by −3.0% in its plane", "r²SCAN+rVV10": 2.09, "HSE06-D3(BJ)": 2.07, "rev-vdW-DF2": 1.67, "RPBE": 1.5, "ωB97M-V on a cluster": 2.13}, {"member": "strained by −1.5% in its plane", "r²SCAN+rVV10": 2.11, "HSE06-D3(BJ)": 2.08, "rev-vdW-DF2": 1.7, "RPBE": 1.5, "ωB97M-V on a cluster": 2.15}, {"member": "none", "note": "No saddle was found. Its own record lists a doubt.", "r²SCAN+rVV10": 2.12, "HSE06-D3(BJ)": 2.08, "rev-vdW-DF2": 1.72, "RPBE": 1.44, "ωB97M-V on a cluster": 2.16}, {"member": "strained by +1.5% in its plane", "note": "No saddle was found.", "r²SCAN+rVV10": 2.12, "HSE06-D3(BJ)": 2.08, "rev-vdW-DF2": 1.72, "RPBE": 1.46, "ωB97M-V on a cluster": 2.16}], "agreement": {"margin": 0.03, "all methods but RPBE and ωB97M-V on a cluster": {"on_each_member's_sign": {"agree": 4, "disagree": 0}, "on_each_pair's_order": {"agree": 0, "disagree": 0, "too_close_to_tell": 6}}, "all methods": {"on_each_member's_sign": {"agree": 4, "disagree": 0}, "on_each_pair's_order": {"agree": 0, "disagree": 2, "too_close_to_tell": 4}}, "HSE06-D3(BJ) against r²SCAN+rVV10": {"on_each_member's_sign": {"agree": 4, "disagree": 0}, "on_each_pair's_order": {"agree": 0, "disagree": 0, "too_close_to_tell": 6}, "mean_difference": -0.0325, "mean_absolute_difference_as_percent_of_the_mean_size": 1.5, "mean_absolute_difference_in_changes_between_members_as_percent_of_their_mean_size": null}, "rev-vdW-DF2 against r²SCAN+rVV10": {"on_each_member's_sign": {"agree": 4, "disagree": 0}, "on_each_pair's_order": {"agree": 0, "disagree": 0, "too_close_to_tell": 6}, "mean_difference": -0.408, "mean_absolute_difference_as_percent_of_the_mean_size": 19.3, "mean_absolute_difference_in_changes_between_members_as_percent_of_their_mean_size": null}, "RPBE against r²SCAN+rVV10": {"on_each_member's_sign": {"agree": 4, "disagree": 0}, "on_each_pair's_order": {"agree": 0, "disagree": 0, "too_close_to_tell": 6}, "mean_difference": -0.635, "mean_absolute_difference_as_percent_of_the_mean_size": 30.1, "mean_absolute_difference_in_changes_between_members_as_percent_of_their_mean_size": null}, "ωB97M-V on a cluster against r²SCAN+rVV10": {"on_each_member's_sign": {"agree": 4, "disagree": 0}, "on_each_pair's_order": {"agree": 0, "disagree": 0, "too_close_to_tell": 6}, "mean_difference": 0.04, "mean_absolute_difference_as_percent_of_the_mean_size": 1.9, "mean_absolute_difference_in_changes_between_members_as_percent_of_their_mean_size": null}}}, {"quantity": "the reaction energy, in eV", "methods_and_checks": ["Plane-wave PAW DFT on slabs in the DFT code, with no zero-point terms. A learned potential proposed the structures, r²SCAN+rVV10 converged them, and any other method is a single point on those. This sort of step missed our check against measurements. Against 6 measured barriers to the desorption of H₂ from Si, Ge and diamond, and of HCl and HBr from Ge, with zero-point terms added and the lowest of our mechanisms for each, r²SCAN+rVV10 was off by 0.33 eV on average (15% of their mean size), and too high in 4. On the same structures the error was 0.34 eV (15%) in HSE06-D3(BJ), 0.43 eV (19%) in rev-vdW-DF2, 0.49 eV (21%) in RPBE. Of 8 differences over 0.3 eV between those cases, r²SCAN+rVV10 had the right sign in 8, and was off by 0.63 eV (39%) on average. Most of the references rest on desorption peaks with an assumed prefactor, and are uncertain by about 15%. The largest misses, on diamond, are each for one mechanism. RPBE has no dispersion term, so can put a state that dispersion binds, as it does a large adsorbed molecule, far too high. The methods' agreement is therefore also counted without it. A value “on a cluster” is a hybrid's on the slab, corrected to the named method on a cluster that is cut from it, and so isn't independent of that hybrid's."], "members": [{"member": "strained by −3.0% in its plane", "r²SCAN+rVV10": 2.09, "HSE06-D3(BJ)": 2.07, "rev-vdW-DF2": 1.67, "RPBE": 1.37, "ωB97M-V on a cluster": 2.13}, {"member": "strained by −1.5% in its plane", "r²SCAN+rVV10": 2.11, "HSE06-D3(BJ)": 2.08, "rev-vdW-DF2": 1.7, "RPBE": 1.41, "ωB97M-V on a cluster": 2.15}, {"member": "none", "note": "Its own record lists a doubt.", "r²SCAN+rVV10": 2.12, "HSE06-D3(BJ)": 2.08, "rev-vdW-DF2": 1.72, "RPBE": 1.44, "ωB97M-V on a cluster": 2.16}, {"member": "strained by +1.5% in its plane", "r²SCAN+rVV10": 2.12, "HSE06-D3(BJ)": 2.08, "rev-vdW-DF2": 1.72, "RPBE": 1.46, "ωB97M-V on a cluster": 2.16}], "agreement": {"margin": 0.03, "all methods but RPBE and ωB97M-V on a cluster": {"on_each_member's_sign": {"agree": 4, "disagree": 0}, "on_each_pair's_order": {"agree": 0, "disagree": 0, "too_close_to_tell": 6}}, "all methods": {"on_each_member's_sign": {"agree": 4, "disagree": 0}, "on_each_pair's_order": {"agree": 0, "disagree": 0, "too_close_to_tell": 6}}, "HSE06-D3(BJ) against r²SCAN+rVV10": {"on_each_member's_sign": {"agree": 4, "disagree": 0}, "on_each_pair's_order": {"agree": 0, "disagree": 0, "too_close_to_tell": 6}, "mean_difference": -0.0325, "mean_absolute_difference_as_percent_of_the_mean_size": 1.5, "mean_absolute_difference_in_changes_between_members_as_percent_of_their_mean_size": null}, "rev-vdW-DF2 against r²SCAN+rVV10": {"on_each_member's_sign": {"agree": 4, "disagree": 0}, "on_each_pair's_order": {"agree": 0, "disagree": 0, "too_close_to_tell": 6}, "mean_difference": -0.408, "mean_absolute_difference_as_percent_of_the_mean_size": 19.3, "mean_absolute_difference_in_changes_between_members_as_percent_of_their_mean_size": null}, "RPBE against r²SCAN+rVV10": {"on_each_member's_sign": {"agree": 4, "disagree": 0}, "on_each_pair's_order": {"agree": 0, "disagree": 0, "too_close_to_tell": 6}, "mean_difference": -0.69, "mean_absolute_difference_as_percent_of_the_mean_size": 32.7, "mean_absolute_difference_in_changes_between_members_as_percent_of_their_mean_size": null}, "ωB97M-V on a cluster against r²SCAN+rVV10": {"on_each_member's_sign": {"agree": 4, "disagree": 0}, "on_each_pair's_order": {"agree": 0, "disagree": 0, "too_close_to_tell": 6}, "mean_difference": 0.04, "mean_absolute_difference_as_percent_of_the_mean_size": 1.9, "mean_absolute_difference_in_changes_between_members_as_percent_of_their_mean_size": null}}}]}